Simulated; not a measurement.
{"formula": "Ca3Mg9Pd2", "space_group": "Immm", "property": "orbital make-up of the electronic states", "method": {"name": "r²SCAN, with Löwdin's projections of the states", "program": "our DFT code", "known_error": "In our tests on 61 crystals, our DFT code and VASP agreed within 0.05 eV on a centre and 1 point on a share nine times in ten, but another choice of orbitals often changes a share by 10 to 60% of itself, and typically moves a centre by 0.1 eV, or by 0.3 for an early metal's d and 0.7 for a metal's p."}, "notes": ["Our DFT code projects the states on free atoms' orbitals, made orthogonal by Löwdin's method, and our own script averages over energy, so counts and shares are approximate.", "A shell's centre is the mean energy of the middle 80% of its filled states, over all its element's atoms, and its marks are the means around their 10% and 90% points. Its count includes its share of the bonds, so a formally empty shell has one too.", "Energies are from the Fermi level, and states are counted down to −12 eV. A shell may have gaps between its marks, so its centre is a mean and needn't be a level. Weight in a distant band can pull a mark far out, and the centre too.", "Densities of states are of both spins, and are converged to about 5%, except beside narrow peaks and in dips. Those at the Fermi level are averaged over about 0.1 eV, so beside a steep edge they take in its tail.", "The empty d shell of Ca is projected on for the shares, and not for the counts.", "The d shell of Ca is wide enough to take in part of the neighbours' states, so its weight at the Fermi level can be too high."], "caution": "Some of these results are doubtful; see the notes after them.", "structure": {"cell": {"a": 4.908, "b": 11.147, "c": 12.377}, "sites": [["Ca", "2a", 0, 0, 0], ["Ca", "4i", 0, 0, 0.3052], ["Mg", "2d", 0.5, 0, 0.5], ["Mg", "8l", 0, 0.2822, 0.1258], ["Mg", "8l", 0, 0.3598, 0.3688], ["Pd", "4h", 0, 0.1624, 0.5]], "relaxed_in": "r²SCAN", "starting_structure": "a calculated one from the Alexandria database"}, "values": {"filled_shells": {"Pd 4d": {"electrons_per_atom": 9.7, "centre_eV": -3.06, "lower_mark_eV": -3.6, "upper_mark_eV": -2.3}}, "states_at_the_fermi_level_per_eV_per_atom": 0.51, "mean_states_per_eV_per_atom_in_ranges_from_the_fermi_level": {"−1.5 to 0 eV": 0.46, "−0.3 to 0 eV": 0.48, "0 to 0.3 eV": 0.59, "0 to 1.5 eV": 0.52}, "shares_at_the_fermi_level_percent": {"Ca 3d": 28, "Pd 4d": 4, "the rest": 68}, "states_at_the_fermi_level_per_eV_per_atom_of_its_element": {"Ca 3d": 0.68, "Pd 4d": 0.13}}, "ground_state": {"method": "r²SCAN", "program": "our DFT code", "energy_above_hull_meV_per_atom": 107, "magnetic_order": "none"}, "notes_on_the_results": {"notes": ["Within 1.5 eV of the Fermi level the density of states, per eV and atom and averaged over about 0.1 eV, is highest (0.60) at +0.10 eV. Within 1.5 eV of the Fermi level it is lowest (0.40) at −0.95 eV.", "The rest of the states lies in shells that aren't named, such as most elements' outer s, or in no orbital, as between the atoms. At the Fermi level it is so large that the named shells are a poor description. Most metals' empty p shells aren't projected on, so their neighbours' counts and shares take in part of that weight."]}, "run_times": {"this_property": ["Our DFT code, r²SCAN single point with density of states, 2 runs (14 atoms, 8×8×8 k-mesh, 15×15×15 k-mesh for the density of states): 1.8 to 2.8 min each on 16 vCPUs (Intel Xeon).", "Of these, the runs added for the analysis of the shells (methods run: r²SCAN) used 29 vCPU-minutes.", "Of these, the runs added for the analysis of the Fermi level (methods run: r²SCAN) used 44 vCPU-minutes.", "A calculation may also rest on runs that weren't added for it."]}}